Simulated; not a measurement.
{"title": "the first reaction of F₂ near the Ge–Ge back bond of (*Ge)₃GeH, on Ge(111), with one H on each top Ge atom", "sort": "an etchant's first reaction at a bond", "process": "chemical etching, by neutral molecules or atoms in a vacuum, with no ions, light or solvent", "equation": "the surface + F₂(g) → F (on a further Ge41) + F (on the site's own Ge46), with the surface's Ge32–Ge41 and Ge39–Ge46 (the named bond) parted, and Ge39–H64 formed", "notation": "A star marks an atom that is bound to the rest of the solid, a dot a dangling bond, and (g) one molecule or atom in the gas.", "surface": "Ge(111), with one H on each top Ge atom.", "molecules": ["F₂, fluorine"], "method": {"slab": "The slab was cut from the bulk crystal, with 3 bilayers and an H-capped back. The lowest bilayer and its H are held. For this record DFT relaxed all but the 27 held atoms of the slab's 72 (Ge₅₄H₁₈), in a periodic cell of 12.00 by 12.00 Å at 120° (1.25 nm²) that is 27.5 Å high. The cell's sides and the held atoms' places were set beforehand, with our DFT code, another plane-wave PAW code.", "dft": "Plane-wave PAW DFT in VASP 6.6.1, with a cutoff of 500 eV, a 2×2 mesh of k-points shifted from Γ by 0.5 and 0.5 of a step, Gaussian smearing of 0.01 eV and a dipole correction. Each gas is one molecule in a box, at the same cutoff. The PAW datasets are VASP's F_GW_new, Ge_GW, Ge_d and H_GW, whose projectors are applied in real space on slabs. Of an element's two, the one with the d shell as valence is for its atoms in the bonds that the search named, those that leave, those bound to N, O or F before the step, and a gas's. Structures were converged on r²SCAN+rVV10's own forces, to 0.045 eV/Å unless a doubt says otherwise, by our optimiser, in which a learned potential only chooses the next point. Each energy is then a single point from a fresh start, with its total moment held at a whole number. Where a closed shell on a slab had orbitals that polarise easily, or a narrow gap, a start with opposed moments was tried too, and a triplet if that won, if the gap was narrow or, in r²SCAN+rVV10, if one atom had filled and empty levels close together. A molecule with a small gap was tried at other total moments. Other methods began from r²SCAN+rVV10's moments, and on a slab kept an open shell's total. The lowest state is given, and that search can miss a lower one. The values in HSE06-D3(BJ), rev-vdW-DF2 and RPBE are such single points on r²SCAN+rVV10's structures, and not those methods' own minima or saddles. RPBE has no dispersion term, so can put a state that dispersion binds, as it does a large adsorbed molecule, far too high. Short launches in RPBE start each run, seed its spins, and print the charges of r²SCAN+rVV10's orbitals, which they then hold still. Their energies and forces, of which VASP can warn, aren't used. HSE06's exact exchange is on VASP's coarser grid (PRECFOCK = Fast), which by an estimate puts about 1% of such cases off by 0.02 to 0.05 eV, or over 10% of a small value.", "search": "Paths were searched with the potential PET-MAD (PET-MAD-S 1.6, learned from r²SCAN without spin), with D3(BJ) added. From 7 choices of reacting atoms it relaxed 80 poses with the bonds half made, tried to climb from 16 of them to saddles, and drove the bonds from 10 other starts, and found 10 paths, repeats included. The choices were of these sorts: end on; side on. One of the lowest paths was then tried in DFT. A lower path, or another reaction altogether, may exist. Any barrier between the gas and the path's start wasn't searched for in DFT. Beside those counts, a second search from 40 new starts, with another learned potential, offered DFT no further path. Paths that begin after some other reaction were refused.", "zero_point_terms": "They are harmonic, from the vibrations of 7 atoms at and around the reacting bonds, with all the others held. DFT's are from central differences of 0.03 Å, which soften the turning of an X–H, so that a free H₂'s or HF's reads up to about 200i cm⁻¹. "}, "known_errors": ["Where 17 saddles from the same search were set against experiments, mostly for small molecules on silicon and metals, r²SCAN+rVV10's energy from the gas was off by 0.38 eV on average (70% of their mean size), and too low in 16. Against seven measured activation energies of eliminations from silanes, halodisilanes and germanes in the gas, r²SCAN+rVV10 with zero-point terms was off by 0.18 eV on average (8%), and missed our mark on the changes between like reactions (0.28 eV off, or about 100% of their mean size). On those molecules ωB97M-V (7%) and CCSD(T) (5%) met our marks. The highest step of one atom's removal didn't predict the measured activation energies of eight whole etches of Si and SiO₂, and missed our mark. Three of those, all by halogens or their atoms, had a stage for which no path to a stable product was found, and the other five were off by 0.8 eV on average (about 80%). These checks, and any counts of repeated searches, are from calculations in our DFT code, another code. The quickest 26 of 28 steps that were searched afresh in both codes had the same sort of outcome, though in one a search found only a part of the path. Their r²SCAN+rVV10 barriers and other energies differed by a mean 0.018 eV (under 2%), and by at most 0.05 eV but for two reaction energies (0.13 and 0.28 eV), whose searches probably found different products. The other 2 weren't compared.", "In a random 44 steps with a whole barrier, a harder search from another seed moved that by a mean 0.04 eV (3%), and lowered no highest saddle by over 0.05 eV, but in two it found only a barrier 0.3 or 0.5 eV (5 or 48%) higher. Of eight with a partial or stray path, it lowered one by 1.05 eV (75% of those barriers' mean). Of 11 with no barrier, it gave a saddle in one. ", "Energies are electronic ones, extrapolated to no smearing, with no zero-point, thermal or entropy terms and no spin–orbit coupling. They hold for this slab and coverage, and the slab's size wasn't varied for this case.", "Only this bond was searched, so the etchant may react more easily at another. "], "doubts": ["Some of these results are doubtful; see the notes after them."], "reacting_bonds": {"mechanism_searched": "A search for the cleavage of just this bond found no path from the whole etchant and surface. So this one asked only for one F–F bond's parting beside it, and the equation tells what followed.", "how_the_search_began": "end on", "bonds_to_break": ["F73–F74"], "pairs_that_the_search_drew_together": ["Ge46–F73"]}, "outcome": "No barrier was found along this path. DFT followed it downhill to the reacted state. It starts 0.19 eV below the reactants apart, with the gas's nearest atom 2.7 Å from one of the surface's.", "values": [{"quantity": "barrier from the path's start to its end", "definition": "No saddle was found, in r²SCAN+rVV10. The other methods didn't test that.", "eV": {"r²SCAN+rVV10": 0.0}}, {"quantity": "reaction energy", "definition": "The energy of the path's end less that of the reactants apart. It's negative where the step releases energy. The product is the minimum in which this path ends, and may not be the lowest.", "eV": {"r²SCAN+rVV10": -4.19, "HSE06-D3(BJ)": -3.92, "rev-vdW-DF2": -4.23, "RPBE": -3.83}, "agreement": "The slab's 3 methods with dispersion agree on the sign, and span 0.31 eV, or 7% of r²SCAN+rVV10's value. RPBE, without dispersion, has the same sign as r²SCAN+rVV10.", "zero_point_term_to_add_eV": {"r²SCAN+rVV10": 0.02}}], "states": {"about": "All of these are r²SCAN+rVV10's, unless a key names another method. An atom's number is its place in the cell, and a bonded neighbour is any atom within about 1.3 times the sum of the covalent radii, which at a saddle can be a mere contact. Energies count from the surface before the step, with any arriving gas far away. Stiff vibrations are the harmonic ones above 1300 cm⁻¹, of the atoms around the reacting bonds alone. A slab's gap and edges are those of the whole thin slab at its k-points, surface states and underside included, so they aren't the material's own. Those points omit Γ, so they can overstate even the slab's gap, and serve only to compare states. Where a molecule has no bound empty level, its LUMO is a state of its box. The dipole is the whole cell's, and is positive where its positive end is on top. Bader's charges are left out where their basins were doubtful, and on a slab with covalent bonds between like atoms, where their signs can mislead. Hirshfeld's are on another scale, and are usually several times smaller. ", "in_order": [{"state": "the surface before the step", "is": "a minimum", "stiff_vibrations_per_cm": [2037], "bonded_neighbours_Å": {"Ge46": "H64 1.54, Ge40 2.44, Ge39 2.44, Ge37 2.44"}, "hirshfeld_charges_e": {"Ge46": 0.05}, "gap_eV": {"r²SCAN+rVV10": 1.48, "HSE06-D3(BJ)": 1.82}, "band_edges_from_the_vacuum_eV": {"r²SCAN+rVV10": {"highest_filled": -4.69, "lowest_empty": -3.21}, "HSE06-D3(BJ)": {"highest_filled": -4.86, "lowest_empty": -3.04}}, "dipole_e_Å": 0.0}, {"state": "the arriving gas", "is": "a molecule of F₂", "lengths_Å": {"F73–F74": 1.4}, "bonded_neighbours_Å": {"F73": "F74 1.40", "F74": "F73 1.40"}, "hirshfeld_charges_e": {"F73": 0.0, "F74": 0.0}, "homo_lumo_gap_eV": {"r²SCAN+rVV10": 4.66, "HSE06-D3(BJ)": 7.13}}, {"state": "the path's start", "is": "no minimum, but the point from which DFT's free relaxation began, as the potential's search placed it", "energy_eV": -0.19, "lengths_Å": {"F73–F74": 1.59, "Ge46–F73": 4.01}}, {"state": "the path's end", "is": "a minimum", "energy_eV": -4.19, "lengths_Å": {"F73–F74": 4.08, "Ge46–F73": 1.76}, "stiff_vibrations_per_cm": [1791], "bonded_neighbours_Å": {"Ge46": "H64 1.67, F73 1.76, Ge40 2.41, Ge37 2.41", "F73": "Ge46 1.76", "F74": "Ge41 1.81"}, "hirshfeld_charges_e": {"Ge46": 0.27, "F73": -0.23, "F74": -0.28}, "gap_eV": {"r²SCAN+rVV10": 0.94, "HSE06-D3(BJ)": 1.31}, "dipole_e_Å": -0.37, "other_bonds_since_the_reactants": "Ge39–H64 and Ge41–F74 formed, and Ge32–Ge41 and Ge39–Ge46 parted"}]}, "structures": {"about": "Positions in Å of the reacting groups and the atoms that hold them, with the vacuum along +z. The minima and saddles are r²SCAN+rVV10's. The slab is periodic in its plane, so two bonded atoms may be printed a cell apart.", "the path's start": "Ge37 2.01 8.08 14.08; Ge39 4.01 4.62 14.08; Ge40 6.00 8.08 14.07; Ge41 4.00 11.54 14.08; Ge46 4.00 6.93 14.88; H64 4.00 6.95 16.42; F73 3.70 8.52 18.55; F74 3.62 9.22 19.97", "the path's end": "Ge37 1.88 8.15 13.98; Ge39 4.00 4.26 13.96; Ge40 6.12 8.15 13.98; Ge41 4.01 11.53 15.24; Ge46 4.00 7.40 14.83; H64 3.99 5.73 14.75; F73 4.01 7.46 16.59; F74 4.00 11.52 17.05"}, "notes_on_the_results": {"doubts": ["By the path's end, Ge32–Ge41 and Ge39–Ge46 parted too. The search didn't ask for that, and the energies include it."]}, "run_times": ["search for the step's paths with the learned potential PET-MAD and D3(BJ), 2 runs (74 atoms): 238 to 2,029 s each on 16 vCPUs (AMD EPYC, Intel Xeon).", "starts for a second search with the learned potential PET-MAD and D3(BJ), 2 runs (74 atoms): 161 to 200 s each on 8 vCPUs (AMD EPYC).", "searches for saddles and their ends with a learned potential, and not DFT, 2 runs (74 atoms): 128 to 347 s each on one shared H100.", "search for the lowest product with the learned potential PET-MAD and D3(BJ) (74 atoms): 147 s on 16 vCPUs (Intel Xeon).", "r²SCAN+rVV10 relaxation in VASP, with the learned potential PET-MAD choosing the steps, 4 runs (72 to 74 atoms): 404 to 482 s each on 32 vCPUs (AMD EPYC, Intel Xeon).", "r²SCAN+rVV10 single point in VASP, after a rough start in RPBE, 8 runs (72 to 74 atoms): 325 to 14,111 s each on 32 vCPUs (AMD EPYC, Intel Xeon).", "r²SCAN+rVV10 relaxation of a molecule in VASP, with the learned potential PET-MAD choosing the steps (2 atoms): 123 s on 8 vCPUs (AMD EPYC).", "r²SCAN+rVV10 single point of a molecule in VASP, after a rough start in RPBE (2 atoms): 95 s on 8 vCPUs (AMD EPYC).", "rev-vdW-DF2 single point of a molecule in VASP, after a rough start in RPBE (2 atoms): 82 s on 8 vCPUs (AMD EPYC).", "RPBE single point of a molecule in VASP, after a rough start in RPBE (2 atoms): 48 s on 8 vCPUs (AMD EPYC).", "HSE06-D3(BJ) single point of a molecule in VASP, after a rough start in RPBE (2 atoms): 30 s on 8 vCPUs (AMD EPYC).", "rev-vdW-DF2 single point in VASP, after a rough start in RPBE, 4 runs (72 to 74 atoms): 216 to 318 s each on 16 vCPUs (AMD EPYC, Intel Xeon).", "RPBE single point in VASP, after a rough start in RPBE, 4 runs (72 to 74 atoms): 164 to 216 s each on 16 vCPUs (AMD EPYC, Intel Xeon).", "HSE06-D3(BJ) single point in VASP, after a rough start in RPBE, 4 runs (72 to 74 atoms): 706 to 1,082 s each on 32 vCPUs (AMD EPYC, Intel Xeon).", "r²SCAN+rVV10 force constants by finite differences in VASP, 4 runs (72 to 74 atoms): 2,993 to 7,227 s each on 32 vCPUs (AMD EPYC, Intel Xeon).", "r²SCAN+rVV10 force constants by finite differences in VASP (2 atoms): 323 s on 8 vCPUs (AMD EPYC).", "r²SCAN+rVV10 search for saddles and their ends in VASP, with the learned potential PET-MAD choosing the steps, 2 runs (74 atoms): 15,822 to 34,784 s each on 32 vCPUs (Intel Xeon).", "search for open lines to the bond with the learned potential PET-MAD and D3(BJ) (74 atoms): 488 s on 16 vCPUs (AMD EPYC).", "search for an intact product with the learned potential PET-MAD and D3(BJ) (74 atoms): 298 s on 16 vCPUs (AMD EPYC)."]}